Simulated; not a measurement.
{"formula": "YSbS3", "space_group": "P2_1/m", "property": "point defect", "of": {"defect": "Te on Sb's site"}, "method": {"name": "DD-RSH-CAM supercell at one k-point, with the atoms held where r²SCAN+rVV10 left them after a search in PBEsol, and corrected for its size", "program": "VASP 6.6.1, with our DFT code for the band gap and the permittivities, our DFT code for the step to the valence-band top, and pydefect 0.10.1 for the correction", "known_error": "Seventeen donors' levels were 0.19 eV from measured ones on average, but the six deeper than 0.1 eV were 0.4 off and the worst 1.7. Any check of this hybrid's levels against measurement, here or in the notes, used r²SCAN's step from the supercell's highest filled level to the valence-band top. None was repeated with the hybrid's own step, which is used here. That step is calculated in our DFT code, and is taken to be the same in VASP."}, "notes": ["Charges from +1 to −1 were calculated, in a supercell of 50 atoms whose images lie 11.0 Å apart. There, at one mean-value k-point, away from Γ, VASP relaxed eleven defect structures with PBEsol, and then, with r²SCAN+rVV10, the best at each charge that the defect held. A relaxation stops, often at its first step in the second functional, once it is predicted to gain under 4 meV more in the first or 8 meV in the second, and that gain is counted. One that runs out of steps may have up to 50 meV left. The size correction (after Kumagai and Oba) uses a static permittivity of 14 to 41 by axis.", "Only the nearest neighbours are listed, so longer bonds may be left out.", "The remaining notes are on the crystal's structure and ground state.", "Without spin–orbit coupling, a narrow gap in r²SCAN+rVV10 of a compound of Sb, Te, Hg or Tl can be too wide as well as too narrow."], "caution": "The crystal's structure or ground state is in some doubt; see the notes after the results.", "values": {"host_band_gap_eV": 1.46, "stable_charges": [1, -1], "further_charges_may_be_stable": true, "transition_levels": [{"charges": "+1/-1", "above_valence_band_eV": 0.78, "below_conduction_band_eV": 0.68}]}, "structure": {"cell": {"a": 7.529, "b": 3.992, "c": 7.664, "beta": 94.54}, "sites": [["Y", "2e", 0.0853, 0.25, 0.241], ["Sb", "2e", 0.4096, 0.25, 0.8234], ["S", "2e", 0.1298, 0.25, 0.6258], ["S", "2e", 0.462, 0.25, 0.3345], ["S", "2e", 0.8115, 0.25, 0.9727]], "relaxed_in": "r²SCAN+rVV10", "starting_structure": "a calculated one from the Alexandria database"}, "ground_state": {"method": "r²SCAN+rVV10", "program": "our DFT code", "energy_above_hull_meV_per_atom": 32, "magnetic_order": "none"}, "notes_on_the_results": {"notes": ["VASP then ran DD-RSH-CAM on three of the defect's structures and on the perfect cell, with the atoms held. Those are the states that were stable in r²SCAN or might become so, and the hybrid hasn't tested any other charge. The valence-band top is the perfect cell's highest level, moved by DD-RSH-CAM's own step from its k-point to the true top, and the gap of 1.5 eV is DD-RSH-CAM's by our DFT code. These values leave out spin–orbit coupling, which narrows the ground state's gap by 0.02 eV. The step from the perfect cell's highest filled level to the valence-band top is 0.38 eV, by two DD-RSH-CAM runs in our DFT code on r²SCAN+rVV10's structures: the perfect supercell at its one k-point, and the crystal's own cell on a k-mesh. Having only one k-point shifts that level, usually downwards through the exact exchange, and counting the step from it cancels that error. DD-RSH-CAM's share of exact exchange falls from 100% at short range to 11% at long range, which is the inverse of the crystal's electronic permittivity, and is half way between at 0.4 Å.", "As the Fermi level rises through the gap, the defect's charge goes from +1 to −1. (+1/−1) lies 0.78 eV above the valence-band top and 0.68 eV below the conduction-band bottom. It takes more than one electron at once, but there the charge 0 lies 0.04 eV higher, so near that a negative U isn't shown.", "Counting from the valence-band top, the study from r²SCAN+rVV10's energies, in HSE06's gap of 1.4 eV, has (+1/−1) at 0.84 eV. That puts (+1/−1) 0.55 eV below HSE06's conduction-band bottom.", "At a charge of +1, it has 3 S at 2.44 to 2.47 Å, where Sb had 3 S at 2.49 to 2.56 Å. At a charge of −1, it has 4 S at 2.54 to 2.85 Å, where Sb had 3 S at 2.49 to 2.56 Å, and lies 0.7 Å off the site.", "The remaining notes are on the crystal's structure and ground state.", "The crystal's relaxation moved far from the starting structure.", "The crystal's strongest bonds, judged by their lengths, formed layers before its relaxation, and now form a three-dimensional network."]}, "run_times": {"this_property": ["Our DFT code, r²SCAN DFPT permittivity and Born charges with their ground state (10 atoms, 90 k-points, further k-points of its own for the field's response): 24 s on 16 vCPUs (AMD EPYC).", "Our DFT code, RPA@r²SCAN dielectric matrix at one q-point with its ground state (10 atoms, 2 k-points, 958 empty bands, 150 eV screening cutoff): 14 s on 16 vCPUs (Intel Xeon).", "Our DFT code, DD-RSH-CAM single point (10 atoms, 72 k-points): 80 s on 16 vCPUs (Intel Xeon).", "Our DFT code, DD-RSH-CAM's screened stand-in single point with band energies (10 atoms, 72 k-points, bands at 1 k-point): 4.3 min on 16 vCPUs (Intel Xeon).", "Our DFT code, r²SCAN single point, 2 runs (10 atoms): 9 s (40 k-points) and 15 s (168 k-points) on 4 vCPUs (AMD EPYC).", "Our DFT code, r²SCAN single point with band energies (10 atoms, 40 k-points, bands at 93 k-points): 6 s on 16 vCPUs (AMD EPYC).", "Our DFT code, r²SCAN single point with band energies (10 atoms, 40 k-points, bands at 11 k-points): 7 s on 4 vCPUs (AMD EPYC).", "Our DFT code, HSE06 single point with band energies (10 atoms, 72 k-points, bands at 1 k-point): 77 s on 16 vCPUs (Intel Xeon).", "Our DFT code, r²SCAN single point with band energies (10 atoms, 96 k-points, bands at 4 k-points): 10 s on 4 vCPUs (Intel Xeon).", "Our DFT code, r²SCAN DFPT Γ-point phonons, permittivity and Born charges with their ground state (10 atoms, 90 k-points, further k-points of its own for the field's response): 66 s on 16 vCPUs (Intel Xeon).", "pydefect, finite-size charge corrections, 12 runs: 2 to 3 s each on 4 vCPUs, summing to 25 s.", "Our DFT code, DD-RSH-CAM single point of the perfect supercell for the step to the valence-band top (50 atoms, 1 k-point): 10 s on 16 vCPUs (Intel Xeon).", "Our DFT code, DD-RSH-CAM single point with band edges for the step to the valence-band top (10 atoms, 112 k-points): 12 s on 16 vCPUs (Intel Xeon).", "Its runs, timed or not, include those on the perfect crystal, and the semilocal search for the defect's structures."]}}